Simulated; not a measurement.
{"series": "Rh through monolayer 1H-MoS₂ with one S vacancy in the upper face, under biaxial tension", "what_changes": "the strain", "about": "These values are gathered from the members' own records, and the series may have further members that aren't given here. A pair of members is compared in the methods that have both. The methods disagree on it if two put it in opposite orders, each by more than any stated margin, and it's otherwise too close to tell if one is within that margin. Signs are counted likewise. A percentage is null where the mean size is within the margin. Agreement between methods doesn't show that they're right.", "quantities": [{"quantity": "the barrier for one neutral atom to pass through, from where it lands on the upper face (0 where it falls into the opening; a low one can hide a deep trap, as it leaves out the energy to get away), in eV", "methods_and_checks": ["Plane-wave PAW DFT in our DFT code, on a neutral, free-standing sheet. r²SCAN+rVV10 (in TaS₂ and NbS₂, rev-vdW-DF2) relaxed the minima and paths, which the learned potential PET-MAD-S 1.6 proposed, and the other functionals are single points at its structures. The barriers are unchecked, as we found no measured one for a metal's passage through a known opening. Against related measurements, mostly on supported sheets or bulk crystals, r²SCAN+rVV10 missed two of our marks. Taking a top under the free atom's energy plus 0.3 eV as passable, it gave 4 of 5 reported outcomes (3 of them inferred with DFT's help), but not the only one that was blocked, Au at bilayer silica. For K on graphene it gave a binding 46% (0.46 eV) stronger, and a height just over 7% lower, than those on graphite, against marks of 25% and 7%. It met our marks on 6 bond lengths in graphene's holes (1.2% off on average; 4 are EXAFS fits of N-doped carbon powders) and on adatoms' sites and magnetism (5 of 6 right, but not Co's site). The search can miss a lower path or minimum. A second one, with other random starts and twice the effort, moved 5 of 58 random cases' barriers by over 0.1 eV: one down by 0.4 eV (53%), and four up by 8 to 14%. Another learned potential led DFT to a barrier over 0.1 eV lower in 2 of 27 (by 4 to 5%), and to such a deeper minimum in 1 of 28 (by 7% of its binding). Cells about twice as large moved 10 barriers by 0.05 eV on average (1.5% of their mean, but 45% of the smallest), and their binding energies by up to 7%, though the cases that depend most on the k-mesh weren't among them. In 4 cases VASP, on the same structures, differed by up to 0.02 eV in the barrier (at most 8%) and up to 0.13 eV in the binding energy (29% of that one)."], "members": [{"member": "0%", "r²SCAN+rVV10": 4.95, "HSE06+rVV10": 5.01, "rev-vdW-DF2": 4.75, "RPBE": 4.99}, {"member": "2%", "r²SCAN+rVV10": 3.58, "HSE06+rVV10": 3.23, "rev-vdW-DF2": 3.58, "RPBE": 3.79}, {"member": "4%", "r²SCAN+rVV10": 2.59, "HSE06+rVV10": 2.27, "rev-vdW-DF2": 2.74, "RPBE": 2.87}, {"member": "6%", "note": "In r²SCAN+rVV10 the opening holds the atom 1.7 eV more tightly than the perfect sheet does, so getting away costs more than passing.", "r²SCAN+rVV10": 1.32, "HSE06+rVV10": 0.91, "rev-vdW-DF2": 1.35, "RPBE": 1.48}], "agreement": {"margin": 0.1, "all methods": {"on_each_member's_sign": {"agree": 4, "disagree": 0}, "on_each_pair's_order": {"agree": 6, "disagree": 0}}, "HSE06+rVV10 against r²SCAN+rVV10": {"on_each_member's_sign": {"agree": 4, "disagree": 0}, "on_each_pair's_order": {"agree": 6, "disagree": 0}, "mean_difference": -0.255, "mean_absolute_difference_as_percent_of_the_mean_size": 9.2, "mean_absolute_difference_in_changes_between_members_as_percent_of_their_mean_size": 12.1}, "rev-vdW-DF2 against r²SCAN+rVV10": {"on_each_member's_sign": {"agree": 4, "disagree": 0}, "on_each_pair's_order": {"agree": 6, "disagree": 0}, "mean_difference": -0.005, "mean_absolute_difference_as_percent_of_the_mean_size": 3.1, "mean_absolute_difference_in_changes_between_members_as_percent_of_their_mean_size": 9.1}, "RPBE against r²SCAN+rVV10": {"on_each_member's_sign": {"agree": 4, "disagree": 0}, "on_each_pair's_order": {"agree": 6, "disagree": 0}, "mean_difference": 0.173, "mean_absolute_difference_as_percent_of_the_mean_size": 5.5, "mean_absolute_difference_in_changes_between_members_as_percent_of_their_mean_size": 6.5}}}, {"quantity": "the atom's binding energy in the deepest minimum that was found at the opening with the sheet's atoms in their places, from the free atom (positive where it binds), in eV", "methods_and_checks": ["Plane-wave PAW DFT in our DFT code, on a neutral, free-standing sheet. r²SCAN+rVV10 (in TaS₂ and NbS₂, rev-vdW-DF2) relaxed the minima and paths, which the learned potential PET-MAD-S 1.6 proposed, and the other functionals are single points at its structures. The barriers are unchecked, as we found no measured one for a metal's passage through a known opening. Against related measurements, mostly on supported sheets or bulk crystals, r²SCAN+rVV10 missed two of our marks. Taking a top under the free atom's energy plus 0.3 eV as passable, it gave 4 of 5 reported outcomes (3 of them inferred with DFT's help), but not the only one that was blocked, Au at bilayer silica. For K on graphene it gave a binding 46% (0.46 eV) stronger, and a height just over 7% lower, than those on graphite, against marks of 25% and 7%. It met our marks on 6 bond lengths in graphene's holes (1.2% off on average; 4 are EXAFS fits of N-doped carbon powders) and on adatoms' sites and magnetism (5 of 6 right, but not Co's site). The search can miss a lower path or minimum. A second one, with other random starts and twice the effort, moved 5 of 58 random cases' barriers by over 0.1 eV: one down by 0.4 eV (53%), and four up by 8 to 14%. Another learned potential led DFT to a barrier over 0.1 eV lower in 2 of 27 (by 4 to 5%), and to such a deeper minimum in 1 of 28 (by 7% of its binding). Cells about twice as large moved 10 barriers by 0.05 eV on average (1.5% of their mean, but 45% of the smallest), and their binding energies by up to 7%, though the cases that depend most on the k-mesh weren't among them. In 4 cases VASP, on the same structures, differed by up to 0.02 eV in the barrier (at most 8%) and up to 0.13 eV in the binding energy (29% of that one)."], "members": [{"member": "0%", "r²SCAN+rVV10": 4.72, "HSE06+rVV10": 4.53, "rev-vdW-DF2": 4.97, "RPBE": 3.88}, {"member": "2%", "r²SCAN+rVV10": 4.9, "HSE06+rVV10": 4.69, "rev-vdW-DF2": 5.15, "RPBE": 4.07}, {"member": "4%", "r²SCAN+rVV10": 5.08, "HSE06+rVV10": 4.82, "rev-vdW-DF2": 5.36, "RPBE": 4.27}, {"member": "6%", "r²SCAN+rVV10": 5.08, "HSE06+rVV10": 4.72, "rev-vdW-DF2": 5.54, "RPBE": 4.39}], "agreement": {"margin": 0.1, "all methods": {"on_each_member's_sign": {"agree": 4, "disagree": 0}, "on_each_pair's_order": {"agree": 4, "disagree": 0, "too_close_to_tell": 2}}, "HSE06+rVV10 against r²SCAN+rVV10": {"on_each_member's_sign": {"agree": 4, "disagree": 0}, "on_each_pair's_order": {"agree": 4, "disagree": 0, "too_close_to_tell": 2}, "mean_difference": -0.255, "mean_absolute_difference_as_percent_of_the_mean_size": 5.2, "mean_absolute_difference_in_changes_between_members_as_percent_of_their_mean_size": 44.4}, "rev-vdW-DF2 against r²SCAN+rVV10": {"on_each_member's_sign": {"agree": 4, "disagree": 0}, "on_each_pair's_order": {"agree": 5, "disagree": 0, "too_close_to_tell": 1}, "mean_difference": 0.31, "mean_absolute_difference_as_percent_of_the_mean_size": 6.3, "mean_absolute_difference_in_changes_between_members_as_percent_of_their_mean_size": 52.4}, "RPBE against r²SCAN+rVV10": {"on_each_member's_sign": {"agree": 4, "disagree": 0}, "on_each_pair's_order": {"agree": 5, "disagree": 0, "too_close_to_tell": 1}, "mean_difference": -0.793, "mean_absolute_difference_as_percent_of_the_mean_size": 16.0, "mean_absolute_difference_in_changes_between_members_as_percent_of_their_mean_size": 37.3}}}]}